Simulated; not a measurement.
{"formula": "HoCl2F", "space_group": "Immm", "property": "band gap", "method": {"name": "HSE06, without phonons or spin–orbit coupling", "program": "our DFT code"}, "notes": ["HSE06's band edges were sought on its k-mesh, at points where the ground state's bands lie at or near their edges, and where its own levels pointed to a narrower gap. So a place that symmetry doesn't fix is usually taken from those bands, and is only rough.", "Real 4f levels can lie within the gap, and absorb light below it.", "Coordinates of k are in the reciprocal axes of the conventional cell.", "The remaining notes are on the crystal's structure and ground state.", "Ho is calculated as trivalent, with its 4f electrons held in the core, so their moment and levels are left out. Its PAW file is pslibrary's, regenerated with an added f projector that was set by agreement with VASP."], "caution": "The crystal's structure or ground state is in some doubt; see the notes after the results.", "values": {"band_gap_eV": 5.74, "gap_type": "indirect", "valence_top_at": "near k = (0, 0.3, 0)", "conduction_bottom_at": "zone-boundary point k = (0, 0, 1)", "least_direct_gap_eV": 5.96, "least_direct_gap_at": "zone-boundary point k = (0, 0, 1)"}, "structure": {"cell": {"a": 3.948, "b": 4.28, "c": 11.376}, "sites": [["Ho", "2a", 0, 0, 0], ["Cl", "4j", 0.5, 0, 0.1536], ["F", "2d", 0.5, 0, 0.5]], "relaxed_in": "r²SCAN+rVV10", "starting_structure": "a calculated one from the Alexandria database"}, "ground_state": {"method": "r²SCAN+rVV10", "program": "our DFT code", "energy_above_hull_meV_per_atom": 54, "band_gap_eV": 4.84, "magnetic_order_without_4f_moments": "none"}, "notes_on_the_results": {"notes": ["The remaining notes are on the crystal's structure and ground state.", "The crystal lies 54 meV per atom above another structure of this formula, one built by analogy with a form of TbCl₂F, in space group C2/c."], "on_the_method": {"known_error": "In our tests on ten ionic halides to which it gave 4 to 6 eV, HSE06 was 1.1 to 2.6 eV narrower than the measured band gap."}}, "run_times": {"this_property": ["Our DFT code, HSE06 single point with band energies (4 atoms, 64 k-points, bands at 10 k-points): 99 s on 16 vCPUs (Intel Xeon)."]}}